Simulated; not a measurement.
{"formula": "ZnAuF6", "space_group": "R-3", "property": "altermagnetism and spin splitting", "method": {"name": "r²SCAN", "program": "dft", "known_error": "Its classing of a given order agreed with a second analysis for all 137 antiferromagnets in our tests, so it is as sure as the calculated order and structure."}, "notes": ["These values belong to the calculated collinear order, which may well not be the real one, and another order would have others.", "The values leave out spin–orbit coupling.", "The remaining notes are on the crystal's structure and ground state.", "r²SCAN can choose the wrong magnetic order, or give one to a crystal that really has none."], "caution": "The crystal's structure or ground state is in some doubt; see the notes after the results.", "structure": {"cell": {"a": 5.042, "c": 14.088}, "sites": [["Zn", "3a", 0, 0, 0], ["Au", "3b", 0, 0, 0.5], ["F", "18f", -0.0009, 0.3504, 0.7495]], "relaxed_in": "r²SCAN", "starting_structure": "a calculated one from the Alexandria database"}, "values": {"is_altermagnet": false, "largest_spin_moment_within_a_sphere_μB": 0.41}, "ground_state": {"method": "r²SCAN", "program": "dft", "energy_above_hull_meV_per_atom": 48, "magnetic_order": "antiferromagnetic"}, "notes_on_the_results": {"notes": ["In the calculated order, spins are opposed in 2/3 of the Au–Au pairs at 5.04 Å and in 1/3 at 5.52 Å. The real crystal's pattern can be another.", "It isn't an altermagnet, since a translation takes one spin's atoms to the other's, which makes the two spins' bands the same at every k-point. None of the orders that were searched is one.", "The remaining notes are on the crystal's structure and ground state.", "In its magnetic order, a distortion strains the crystal by up to 2.6% and shifts atoms by up to 0.10 Å, which is averaged out in the structure that is given.", "Without a U, the gap in r²SCAN of a compound with moments on an open d shell can be several times too narrow."]}}